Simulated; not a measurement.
{"formula": "Mo4InGaC2", "space_group": "P-6m2", "property": "relaxed structure and formation energy", "method": {"name": "r²SCAN", "program": "dft", "known_error": "On alloys and other crystals with few anions or none in our tests, it missed measured formation enthalpies by 0.05 eV per atom and volumes by 1.5% on average. Its competing phases and elements may have used any of our builds. Put on one zero, their energies agreed within 0.13 meV per atom in nine of ten, but about one magnetic run in fifty ended in another state."}, "notes": ["A learned potential took the relaxation's first steps, and DFT finished it. No distortion of lower symmetry was looked for, except any that an order of spins or orbitals brings, so the crystal may be unstable against one.", "The hull is built from a list of measured and predicted phases of these elements, in the same method. Most of those were relaxed by a learned potential and then loosely by DFT, which in a few left the potential's cell as it was.", "In our tests the cohesive energies of 22 transition metals missed by 0.4 eV per atom on average, and a compound carries its elements' errors in proportion.", "The states at the Fermi level are averaged over about 0.1 eV.", "A label such as Mo1 counts that element's sites, in the structure's order.", "Our list of phases has no other structure of this formula, so none was compared."], "structure": {"cell": {"a": 3.094, "c": 13.443}, "sites": [["Mo", "2g", 0, 0, 0.3463], ["Mo", "2h", "1/3", "2/3", 0.1771], ["In", "1a", 0, 0, 0], ["Ga", "1d", "1/3", "2/3", 0.5], ["C", "2i", "2/3", "1/3", 0.2603]], "relaxed_in": "r²SCAN", "before_relaxation": {"source": "a calculated one from the Open Quantum Materials Database", "space_group": "P-6m2", "cell": {"a": 3.102, "c": 13.574}, "sites": [["Mo", "2g", 0, 0, 0.3457], ["Mo", "2h", "1/3", "2/3", 0.1761], ["In", "1a", 0, 0, 0], ["Ga", "1d", "1/3", "2/3", 0.5], ["C", "2i", "2/3", "1/3", 0.2598]]}}, "values": {"formation_energy_eV_per_atom": -0.074, "energy_above_hull_meV_per_atom": 78, "cohesive_energy_eV_per_atom": 5.45, "band_gap_eV": 0.0, "states_at_fermi_level_per_eV_per_atom": 0.58, "unenhanced_sommerfeld_coefficient_mJ_per_K2_per_mol_of_atoms": 1.36, "density_g_per_cm3": 8.83, "volume_Å3_per_atom": 13.93, "magnetic_order": "none", "dimensions_of_bonding": 3, "is_polar": false, "nearest_neighbours_Å": {"Mo–C": 2.11, "Mo–Ga": 2.73, "Mo–In": 2.98}, "neighbours": {"Mo1": "3 C at 2.13 Å, 3 Ga at 2.73 Å and 9 Mo (3 at 2.89 and 6 at 3.09 Å)", "Mo2": "3 C at 2.11 Å, 9 Mo (3 at 2.89 and 6 at 3.09 Å) and 3 In at 2.98 Å", "In": "6 Mo at 2.98 Å and 6 In at 3.09 Å [anticuboctahedron]", "Ga": "6 Mo at 2.73 Å and 6 Ga at 3.09 Å [anticuboctahedron]", "C": "6 Mo (3 at 2.11 and 3 at 2.13 Å) [CMo₆ octahedron, angles 86 to 94°]"}, "lowest_mixture_of_other_formulas": [{"formula": "MoC", "space_group": "P-6m2", "share_of_atoms": 0.5, "formation_energy_eV_per_atom": -0.159, "structure_is_from": "the Materials Project"}, {"formula": "Mo3Ga", "space_group": "Pm-3n", "share_of_atoms": 0.25, "formation_energy_eV_per_atom": -0.187, "structure_is_from": "the Materials Project"}, {"formula": "MoIn4", "space_group": "Im-3m", "share_of_atoms": 0.156, "formation_energy_eV_per_atom": -0.06, "structure_is_from": "Alexandria"}, {"formula": "MoGa2", "space_group": "Cmcm", "share_of_atoms": 0.094, "formation_energy_eV_per_atom": -0.184, "structure_is_from": "Alexandria"}], "energy_above_that_mixture_meV_per_atom": 78}, "notes_on_the_results": {"notes": ["Through its 3 C, each Mo shares edges with 3 Mo, and corners with 9 Mo (Mo–C–Mo 93 to 179°). That count leaves out In and Ga.", "The formation energy is relative to bcc Mo, tetragonal In, α-Ga and graphite.", "No lower state came from starting with parallel or opposed spins."]}, "run_times": {"relaxation_and_ground_state": ["The learned potential PET-MAD, first guess at the structure, which DFT may not use (8 atoms): 12 s on 4 vCPUs (Intel Xeon).", "r²SCAN single point, 10 runs (8 atoms): from 7 s (363 k-points, light settings) to 16 s (363 k-points, spin-polarised, light settings) on 4 vCPUs (AMD EPYC), summing to 2.0 min.", "r²SCAN single point, 2 runs (16 atoms, 288 k-points, spin-polarised, light settings): 17 to 18 s each on 16 vCPUs (AMD EPYC).", "r²SCAN relaxation (8 atoms, 432 k-points, 6 steps): 18 s on 4 vCPUs (AMD EPYC).", "r²SCAN single point with band energies (8 atoms, 507 k-points, bands at 164 k-points): 22 s on 4 vCPUs (AMD EPYC).", "Together these used 21 vCPU-minutes."]}}